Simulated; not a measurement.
{"formula": "Hf4AgAuN2", "space_group": "Amm2", "property": "Mössbauer parameters", "of": {"nucleus": "197Au"}, "method": {"name": "r²SCAN", "program": "dft", "known_error": "Those of linear gold(I) were 11 to 38% too small, and those of square-planar gold(III) up to 1.9 mm/s off, most of all where the measured one is near zero."}, "notes": ["Spin–orbit coupling is left out, which can move the gradients at and beside Hf and Au. In our tests it moved some heavy elements' by next to nothing, and Bi's in Bi₂Se₃ by over half.", "The line was fitted to shifts from −1.47 to +2.45 mm/s, so one outside that range may be further off."], "values": {"sites": {"Au": {"isomer_shift_mm_per_s": null, "quadrupole_splitting_mm_per_s": 3.18, "Vzz_1e21_V_per_m2": 29.9, "asymmetry": 0.11, "Vzz_axis": "along b"}}}, "structure": {"cell": {"a": 4.518, "b": 3.211, "c": 17.135}, "sites": [["Hf", "2a", 0, 0, 0], ["Hf", "2a", 0, 0, 0.1794], ["Hf", "2b", 0.5, 0, 0.3972], ["Hf", "2b", 0.5, 0, 0.5775], ["Ag", "2a", 0, 0, 0.8337], ["Au", "2b", 0.5, 0, 0.7434], ["N", "2a", 0, 0, 0.59], ["N", "2b", 0.5, 0, 0.9864]], "relaxed_in": "r²SCAN", "starting_structure": "a calculated one from the Open Quantum Materials Database"}, "ground_state": {"method": "r²SCAN", "program": "dft", "energy_above_hull_meV_per_atom": 36, "magnetic_order": "none"}, "notes_on_the_results": {"notes": ["The parameters are for atoms at rest. Velocities are for the γ ray of 77.3 keV. The splitting has the sign of eQVzz, for the ground level's tabulated quadrupole moment Q of +547 mb (Stone, IAEA, INDC(NDS)-0833, 2021).", "At Au the isomer shift comes out as +4.76 mm/s.", "By Löwdin's projections in the DFT code, Au's d orbitals hold 9.53 electrons, and dxy + dx²−y² − (dxz + dyz)/2 − dz² is −0.07, with z along the axis of Vzz. These counts move charge from anions to cations, so they compare only between sites with like neighbours, and to about 0.03 electron. A positive imbalance makes Vzz more positive, but uneven p orbitals, which aren't counted, often outweigh it.", "The isomer shift is against a source in Pt, from the density at the nucleus by a straight line that is fitted to the measured shifts of 12 sites. It misses those by nearly a fifth of their range, so the shift isn't given as a value."]}, "run_times": {"this_property": ["r²SCAN single point with electric field gradients (8 atoms, 3,240 k-points): 41 s on 16 vCPUs (Intel Xeon).", "r²SCAN single point with electric field gradients on a coarser k-mesh as a check (8 atoms, 1,440 k-points): 2.5 min on 4 vCPUs (Intel Xeon).", "r²SCAN single point (8 atoms, 825 k-points): 86 s on 4 vCPUs (AMD EPYC).", "Together these used 27 vCPU-minutes."]}}